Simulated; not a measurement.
{"guest": "S", "face": "NiSi₂(111)", "about": "S in place of Ni, from the face inwards. That bears on whether it gathers at the face of a growing film of NiSi2, or is buried in it. The face was cut from the crystal with a = 5.44 Å, with Si outermost.", "method": "Plane-wave PAW DFT in VASP 6.6.1, with its usual datasets at 450 eV. rev-vdW-DF2 made the structures, from the proposals of the learned potential PET-MAD. RPBE, BEEF-vdW and r²SCAN+rVV10 are single points on those, with all lengths scaled to each one's own lattice. The face is an ideal one, in a small cell with no other defect, and energies are electronic unless they say otherwise. The slab is Ni16Si32, 10.9 Å thick with its lowest 16 atoms held, in a cell of 0.51 nm² by 24.5 Å. Its k-mesh is 3×3 for structures and 5×5 for energies, which are extrapolated from a Gaussian smearing of 0.2 eV, and have a dipole correction. The slab's runs have no spin, and each state was tested for a magnet from one start in rev-vdW-DF2. Against rev-vdW-DF2's, lengths are +0.8% in RPBE, +0.3% in BEEF-vdW, -1.0% in r²SCAN+rVV10. The guest is counted from H2S less H2, in the gas, and the atom that it replaces from ferromagnetic solid Ni, which needn't be in equilibrium with this compound.", "search": "One Ni atom was replaced in each of 2 of its planes. At each site, PET-MAD relaxed 32 starts up to 1.5 Å off the site, and DFT the lowest one or two that stayed within 2.4 Å of it and left the other atoms on theirs. Any structure in which whole planes of the film had slid was set aside, even if lower, since these values are for the unfaulted film. The guest may be lower between the atoms, on top of the face, or where a neighbour has filled the site, none of which is sought here, and nor is any barrier.", "known_errors": ["Our check against measurements, mostly quoted ones, had only lone atoms in pure metals, with no halogen and only two on a lattice site. It added the interstitials' zero-point energies. For the deepest H's energy against the enthalpy of solution in the bulk, in 14 cases (H), rev-vdW-DF2 was off by a mean 0.11 eV (24% of their mean size), and by 21% in the changes between them, which met our mark. The first figure is 42% in RPBE, 52% in BEEF-vdW and 23% in r²SCAN+rVV10. For the face's state against the deepest, beside the enthalpy of segregation, in 15 cases (C, S, Si and H), rev-vdW-DF2 was off by a mean 0.29 eV (23% of their mean size), and by 56% in the changes between them, which missed our mark. The first figure is 25% in RPBE, 25% in BEEF-vdW and 30% in r²SCAN+rVV10. Those on a lattice site were off by 0.70 eV (50%) and 0.75 eV (79%), against measurements that we had marked beforehand as weak.", "In random samples, the differences between a case's states and tops moved by a mean 0.01 eV (1% of their mean size) and at most 0.10 eV, in 174 cases, with two more k-points each way in rev-vdW-DF2. Lone atoms' formation energies then moved by a mean 0.01 eV (1% of their mean size) and at most 0.14 eV, in 171 cases. The Bader charges' grid wasn't tested.", "Our DFT code, a second code with its own datasets, differed on the energies between states and tops by a mean 0.02 eV (1% of their mean size) and at most 0.14 eV, in 122 cases, and in r²SCAN+rVV10 by a mean 0.02 eV (1% of their mean size) and at most 0.15 eV, in 122 cases. It didn't repeat the formation energies.", "On lattice sites, a larger slab moved those differences in rev-vdW-DF2 by a mean 0.11 eV (13% of their mean size) and at most 0.53 eV, in 18 cases, and the formation energies by a mean 0.09 eV (5% of their mean size) and at most 0.59 eV, in 20 cases.", "Between the atoms, a larger slab moved those differences in rev-vdW-DF2 by a mean 0.08 eV (4% of their mean size) and at most 0.37 eV, in 9 cases, and the formation energies by a mean 0.05 eV (4% of their mean size) and at most 0.20 eV, in 9 cases.", "With three times the starts, on the same potential, 1 of 119 states and 1 of 15 tops were new or over 0.05 eV lower."], "sites": [{"site_under_the_outermost_atoms_Å": 0.7, "the_guest_lies": "beside or over the vacancy, rather than in it", "formation_energy_eV": {"rev-vdW-DF2": 0.72, "RPBE": 1.2, "BEEF-vdW": 0.84, "r²SCAN+rVV10": 1.03, "range": "0.48 eV, 51% of their mean size", "signs": "agree"}, "energy_over_that_at_3.8_Å_eV": {"rev-vdW-DF2": -2.92, "RPBE": -2.97, "BEEF-vdW": -3.05, "r²SCAN+rVV10": -3.62, "range": "0.70 eV, 22% of their mean size", "signs": "agree"}, "in_rev-vdW-DF2": {"move_off_the_site_Å": 1.91, "height_over_the_clean_face's_outermost_atoms_Å": 1.19, "nearest_neighbours_Å": {"Si": [2.38, 2.39, 2.39]}, "bader_charge_e": -0.97, "largest_move_of_a_film_atom_Å": 0.17, "it_and_its_neighbours_Å": "S 0.00 0.00 1.19; Si 0.00 2.05 -0.03; Si 1.77 -1.03 -0.03; Si -1.78 -1.03 -0.03"}}, {"site_under_the_outermost_atoms_Å": 3.8, "the_guest_lies": "beside or over the vacancy, rather than in it", "formation_energy_eV": {"rev-vdW-DF2": 3.64, "RPBE": 4.17, "BEEF-vdW": 3.89, "r²SCAN+rVV10": 4.65, "range": "1.01 eV, 25% of their mean size", "signs": "agree"}, "in_rev-vdW-DF2": {"move_off_the_site_Å": 0.9, "height_over_the_clean_face's_outermost_atoms_Å": -2.91, "nearest_neighbours_Å": {"Si": [2.21, 2.38, 2.39, 2.39]}, "bader_charge_e": -1.27, "largest_move_of_a_film_atom_Å": 0.73, "it_and_its_neighbours_Å": "S 0.00 0.00 -2.91; Si 0.01 0.01 -0.71; Si -2.06 -1.19 -2.78; Si 0.01 2.39 -2.79; Si 2.07 -1.19 -2.79"}}], "run_times": ["rev-vdW-DF2 single points on a crystal at several volumes in VASP, 2 runs (1 to 3 atoms): 356 to 471 s each on 16 vCPUs (AMD EPYC).", "RPBE single points on a crystal at several volumes in VASP, 2 runs (1 to 3 atoms): 41 to 51 s each on 16 vCPUs (AMD EPYC).", "BEEF-vdW single points on a crystal at several volumes in VASP, 2 runs (1 to 3 atoms): 380 to 430 s each on 16 vCPUs (AMD EPYC).", "r²SCAN+rVV10 single points on a crystal at several volumes in VASP, 2 runs (1 to 3 atoms): 106 to 172 s each on 16 vCPUs (AMD EPYC).", "a search with the learned potential PET-MAD, 3 runs (48 atoms): 31 to 117 s each on 16 vCPUs (AMD EPYC).", "rev-vdW-DF2 relaxation of a slab in VASP, with the learned potential PET-MAD choosing the steps, 5 runs (48 atoms): 303 to 779 s each on 16 vCPUs (AMD EPYC, Intel Xeon).", "rev-vdW-DF2 single point on a slab in VASP, with Bader's charges by critic2, 3 runs (48 atoms): 316 to 404 s each on 16 vCPUs (AMD EPYC, Intel Xeon).", "RPBE, BEEF-vdW and r²SCAN+rVV10 single points on a slab in VASP, 3 runs (48 atoms): 1,067 to 2,403 s each on 16 vCPUs (AMD EPYC, Intel Xeon).", "rev-vdW-DF2 test for spin in VASP, 3 runs (48 atoms): 600 to 711 s each on 16 vCPUs (AMD EPYC).", "rev-vdW-DF2 relaxation of a molecule, and its single points in four functionals, in VASP, 2 runs (2 to 3 atoms): 132 to 206 s each on 16 vCPUs (AMD EPYC)."]}